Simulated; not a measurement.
{"material": "amorphous In₉₁Mg₉ oxide", "nominal_atomic_percent": {"In": 37.07, "Mg": 3.67, "O": 59.27}, "how_its_cells_were_made": "The learned potential PET-MAD-S 1.6 cooled 6 melts of about 102 atoms (starting temperature 3000 to 3400 K) at 67 to 220 K/ps, with its pressure corrected to DFT's, to 45% of their starting temperature, and then to 300 K in a few ps. VASP, in r²SCAN+rVV10 without spin, then relaxed each glass's atoms and volume at 0 K. Springs kept the hot anions from pairing. So fast a quench leaves more disorder than a real glass has, and the composition may really crystallise or unmix.", "cells": 6, "density": {"method": "The volume that VASP's r²SCAN+rVV10 gave after the learned potential's quench.", "known_error": "It was 4% from the measured density (root mean square) in 45 oxide glasses and dense films.", "g_per_cm3": 6.7}, "thermal_conductivity": {"method": "Calculated by the harmonic theory of Allen and Feldman, in r²SCAN+rVV10 without spin, by our plane-wave PAW DFT code. That relaxed each cell's atoms again at its volume, to 0.003 eV/Å, and found its force constants by perturbation theory, at 500 eV and Γ. They were interpolated to 4×4×4 wavevectors, with the long-ranged forces of the Born charges. A mode's diffusivity sums its couplings to the others by the heat flux, and we gave that sum's delta function a Gaussian's standard deviation of 0.99 to 1 meV, which is four spacings of the lower half of the modes. The modes have Bose–Einstein statistics, and the structure is frozen at every temperature. Anharmonicity, the long free paths of sound waves, any electrons' heat and a film's interfaces are left out.", "known_error": "It usually reads low, and it failed its check on films. For about 55 bulk oxide glasses at room temperature, it gave a median 0.8 of the measured value, and 0.65 to 1.1 for eight in ten. About a quarter of those were measured as diffusivities, which we multiplied by our own heat capacities. For 19 oxide and nitride films the median was 0.8 too, but that range was 0.5 to 1.6, and it predicted the changes between one laboratory's films no better than assuming none. In–Zn and In–Ga–Zn oxides read 0.45 to 0.75, and no oxide of Hf or Zr could be checked. Other temperatures are nearly unchecked, and the cold values can be much lower still, as Si₃N₄'s was at 100 K.", "numerical_tests": "In tests on three to fourteen oxide cells each, other k-points, a higher cutoff or HSE06 moved the value at 300 K by under 2%. Twice the atoms moved Al₂O₃'s by 2%, and SiO₂'s by −1 ± 8%. VASP's force constants, with our own sum, agreed within 3% in two cells.", "cautions": ["Some of these results are doubtful; see the notes after them."], "at_300_k_w_per_m_k": 0.805, "its_standard_error_over_the_cells": 0.02, "by_cell_at_300_k_w_per_m_k": {"1": 0.844, "2": 0.843, "3": 0.796, "4": 0.736, "5": 0.829, "6": 0.783}, "thermal_diffusivity_at_300_k_mm2_per_s": 0.32, "by_temperature_w_per_m_k": {"100 K": 0.449, "150 K": 0.592, "200 K": 0.692, "250 K": 0.759, "300 K": 0.805, "400 K": 0.86, "500 K": 0.889, "600 K": 0.906}, "notes_on_the_results": {"cautions": ["In cells 3 and 5, the Bragg reflections are near or over our limit for a glass, so there may be some crystalline order."]}}, "minimum_thermal_conductivity": {"method": "Cahill and Pohl's formula, for comparison, with the speeds of sound from Voigt's averages of VASP's r²SCAN+rVV10 elastic constants. For those a learned potential proposed how the ions follow a strain.", "known_error": "For about 75 oxides and nitrides, the value at 300 K was a median 1.0 times the measured one, and 0.7 to 1.6 for eight in ten. Such cells' Young's moduli average about a fifth under the measured ones, so the speeds are probably a tenth low.", "longitudinal_and_transverse_speeds_km_per_s": [5.19, 2.59], "at_300_k_w_per_m_k": 0.93, "at_high_temperature_w_per_m_k": 1.0}, "thermodynamics": {"method": "Our harmonic sums over the same r²SCAN+rVV10 modes of our DFT code, at constant volume.", "known_error": "They weren't checked against measurements. They leave out anharmonicity, expansion, the glass transition and the configurational entropy.", "heat_capacity_j_per_g_k": {"100 K": 0.167, "150 K": 0.245, "200 K": 0.304, "250 K": 0.345, "300 K": 0.375, "400 K": 0.411, "500 K": 0.43, "600 K": 0.442}, "vibrational_entropy_at_300_k_j_per_k_and_mole_of_atoms": 22.1, "zero_point_energy_mev_per_atom": 60.3}, "vibrations": {"method": "Our sums over the same harmonic r²SCAN+rVV10 modes and Allen–Feldman diffusivities of our DFT code, with the cells pooled. A participation ratio is 1 where all atoms share a mode's energy equally.", "known_error": "They weren't checked against measurements. In four cells of various glasses, VASP's wavenumbers agreed within about 5 cm⁻¹ (root mean square). So small a cell describes the lowest band poorly, and overstates a localised mode's participation ratio.", "columns": ["per cent of the modes", "their mean diffusivity in mm²/s", "per cent of the conductivity at 300 K", "their mean participation ratio at Γ", "per cent of the infrared intensity at Γ, by the Born charges of every cell"], "by_wavenumber_per_cm": {"0 to 50": [1.8, 0.922, 6.4, 0.18, 0.2], "50 to 100": [9.5, 0.48, 17.7, 0.27, 1.5], "100 to 150": [12.4, 0.416, 19.6, 0.3, 2.6], "150 to 200": [9.8, 0.369, 13.4, 0.34, 4.6], "200 to 250": [8.2, 0.246, 7.2, 0.35, 6.4], "250 to 300": [7.1, 0.197, 4.7, 0.29, 10.2], "300 to 350": [7.2, 0.222, 5.1, 0.28, 11.2], "350 to 400": [7.4, 0.269, 6.0, 0.29, 18.6], "400 to 450": [7.5, 0.29, 6.1, 0.3, 16.8], "450 to 500": [7.5, 0.277, 5.4, 0.3, 11.6], "500 to 550": [7.0, 0.236, 3.9, 0.28, 6.8], "550 to 600": [6.7, 0.201, 2.9, 0.23, 4.6], "600 to 650": [4.6, 0.141, 1.3, 0.14, 2.3], "650 to 700": [2.6, 0.061, 0.3, 0.06, 1.8], "700 to 750": [0.8, 0.021, 0.0, 0.02, 0.6]}}, "dielectric_response": {"method": "Perturbation theory in r²SCAN+rVV10 by our DFT code, on a shifted 2×2×2 mesh, with the ions' part from the harmonic modes at Γ. One soft mode can dominate that part in a cell, so these are medians over every cell.", "known_error": "These weren't themselves checked against measurements. In 356 oxide cells both constants were a median 2% above those of a method in VASP, whose static constant erred by about 25% against measured oxides. That one was 1.6 to 1.8 times too high for five of nine films with much La or Zr, and only 0.4 to 0.6 of the four highest measured constants, those of Nb₂O₅, SrTa₂O₆, LaLuO₃ and a bismuth borate.", "electronic_dielectric_constant": 4.46, "static_dielectric_constant": 16.4, "mean_born_charges_e": {"In": 3.24, "Mg": 2.08, "O": -2.16}}, "notes_on_the_results": {"remarks": ["3 of the 6 melts showed Bragg peaks at first, and ended amorphous only when cooled again, faster."]}, "run_times": ["r²SCAN+rVV10 relaxation, perturbation theory with a field and Allen–Feldman sums in our DFT code, 6 runs (98 to 103 atoms): 639 to 980 s each on 16 vCPUs (AMD EPYC, Intel Xeon)."]}